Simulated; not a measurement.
{"formula": "Sr3Pd2Pt7", "space_group": "R-3m", "property": "Bader charges", "method": {"name": "r²SCAN, with Bader's analysis of the density", "program": "our DFT code", "known_error": "In our tests on over 100 crystals, our DFT code's and VASP's mean charges of an element differed by 0.01 e in the median, and by about 0.3 e at most, in perchlorates, where our DFT code's match a calculation with all the electrons."}, "notes": ["Sites are numbered by element in the order of the structure's list, and are given only where an element's atoms differ by 0.05 e or more.", "A Bader charge is not an oxidation state: in a salt it's usually smaller, and in an alloy it also counts how the atoms share the space.", "Our own script averages the atoms' charges, and gives any maximum of the density on a bond between two like atoms of a non-metal or metalloid to those atoms.", "Electrons between the atoms, as in an electride, count as an atom's unless the density has a maximum there.", "The values leave out spin–orbit coupling."], "values": {"mean_charges_e": {"Sr": 1.41, "Pd": -0.17, "Pt": -0.56}, "charges_of_unlike_sites_e": {"Sr1": 1.46, "Sr2": 1.39}, "mean_basin_volumes_Å3": {"Sr": 16.7, "Pd": 17.5, "Pt": 20.8}}, "structure": {"cell": {"a": 5.46, "c": 26.778}, "sites": [["Sr", "3a", 0, 0, 0], ["Sr", "6c", 0, 0, 0.141], ["Pd", "6c", 0, 0, 0.3317], ["Pt", "3b", 0, 0, 0.5], ["Pt", "18h", 0.1658, 0.8342, 0.2497]], "relaxed_in": "r²SCAN", "starting_structure": "a calculated one from the Open Quantum Materials Database"}, "ground_state": {"method": "r²SCAN", "program": "our DFT code", "energy_above_hull_meV_per_atom": 0, "magnetic_order": "none"}, "run_times": {"this_property": ["Our DFT code, r²SCAN single point with Bader charges (12 atoms, 500 k-points): 48 s on 4 vCPUs (AMD EPYC)."]}}